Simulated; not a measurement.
{"formula": "V4W5Mo", "space_group": "P4/mmm", "property": "optical response and colour of a metal", "method": {"name": "r²SCAN", "program": "dft", "known_error": "In our tests on 21 metals, its reflectance near 633 nm missed the measured one by 4 percentage points in the median, but by 19 to 28 in copper, TiN and AuAl₂, and in an earlier test by 38 in VN."}, "notes": ["The spectrum is that of independent particles, without local fields or spin–orbit coupling. The free electrons' damping isn't calculated, but taken as 0.1 eV. The transitions between bands are smeared by 0.1 eV, and their lifetimes, which would smooth peaks and dips, are left out.", "A reflectance is a flat surface's at normal incidence, and the colour is that of its mirror reflection in daylight. They and ε are means over polarisations. The film is free-standing and has that mean ε, and the sunlight is AM1.5G. The sphere is far smaller than the wavelength, and a value for a range is a mean over photon energy.", "The lowest plasmon is taken as the first energy at which ε₁ rises through zero with an ε₂ under 2, or under 5 if that zero is sharp. The strongest peak of energy loss can lie far higher. Over 8 eV ε₁ often grazes zero, so the plasmon can be many eV wide, and another zero could have counted. Its energy hasn't been tested against measurement."], "structure": {"cell": {"a": 3.089, "c": 15.398}, "sites": [["V", "2g", 0, 0, 0.099], ["V", "2g", 0, 0, 0.297], ["W", "1c", 0.5, 0.5, 0], ["W", "2h", 0.5, 0.5, 0.1983], ["W", "2h", 0.5, 0.5, 0.3966], ["Mo", "1b", 0, 0, 0.5]], "relaxed_in": "r²SCAN", "starting_structure": "a calculated one from the Alexandria database"}, "values": {"unscreened_plasma_energy_of_free_electrons_eV": 6.98, "least_unscreened_plasma_energy_over_polarisations_eV": 6.45, "polarisation_of_plasmon_and_onset": "across c", "lowest_plasmon_eV": 16.18, "interband_onset_eV": null, "reflectance_percent": {"450 nm": 55, "550 nm": 56, "633 nm": 58, "650 nm": 58}, "permittivity_at_633_nm": {"ε1": -0.54, "ε2": 25}, "interband_ε2": {"0.5 eV": 42, "0.75 eV": 31, "1 eV": 31, "1.25 eV": 32, "1.5 eV": 29, "2 eV": 25, "3 eV": 21, "5 eV": 25}, "plasmonic_quality_−ε1/ε2_at_633_nm": 0.02, "colour_CIELAB": {"L*": 80, "a*": 1, "b*": 1, "C*": 2}, "sunlight_absorbed_by_an_opaque_piece_percent": 35, "daylight_through_a_10_nm_film_percent": 18, "width_of_hyperbolic_range_eV": 0.0, "absorption_of_a_small_sphere_in_water_um2_per_um3": {"400 to 700 nm": 11, "700 to 1350 nm": 4.3}, "mean_interband_ε2_from_800_to_2500_nm": 32}, "ground_state": {"method": "r²SCAN", "program": "dft", "energy_above_hull_meV_per_atom": 19, "magnetic_order": "none"}, "notes_on_the_results": {"notes": ["The free electrons' plasma energy is 6.98 eV (7.2 across c and 6.4 along c). The plasmon is given for light polarised across c, where the crystal conducts best. That polarisation's ε₁ first rises through zero at 2.05 eV, but with an ε₂ of 25 that is too damped to count as a plasmon. The lowest zero that is sharp, or has little loss, is the plasmon at 16.18 eV.", "Up to 8 eV, the mean ε₂ of the transitions between bands has a local peak of 25 at 4.9 eV. For light polarised across c, the ε₂ of the transitions between bands is already over 1 at 0.3 eV, the lowest energy that is looked at, so no onset is given. A clear window, in which it stays under 1 just above the plasmon, is looked for only where the plasmon lies under 5 eV.", "The absorption of a small sphere of it in water has no strong, clear peak between 0.5 and 5 eV. The sphere's plasmon needs ε₁ near −3.5 and a small ε₂.", "From 4.51 eV to 4.83 eV, ε₁ is negative for one polarisation and positive for another, and that is the widest of several such stretches. But to count as hyperbolic it has to be larger in size than ε₂ in both, and no such range is 0.05 eV wide. Within that stretch it comes nearest at 4.58 eV, where ε is −0.91 + 20i across c and 0.86 + 19i along c."]}, "run_times": {"this_property": ["r²SCAN single point with independent-particle optics (10 atoms, 392 k-points, 166 bands, k·p interpolation between the k-points): 2.9 min on 4 vCPUs (AMD EPYC)."]}}